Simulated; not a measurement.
{"formula": "RhBO3", "space_group": "R-3c", "property": "spin–orbit splittings at the band edges", "method": {"name": "r²SCAN with spin–orbit coupling", "program": "dft", "known_error": "In our tests on 11 semiconductors with no atom heavier than tellurium, r²SCAN's split-off energies were typically 5% under the measured ones (in Carrier and Wei, arXiv:cond-mat/0403409), while its gaps are usually too narrow, and its spin splittings have had only one test against measurement (Sakano et al., arXiv:1205.3005)."}, "notes": ["The bands, and so the gap, were made self-consistent with spin–orbit coupling, with no atom moved.", "The crystal has an inversion, which with time reversal keeps every level twofold, so no band's spins are split.", "Coordinates of k are in the reciprocal axes of the conventional cell.", "The remaining notes are on the crystal's structure and ground state.", "In our tests on compounds of Rh, Ir, Pd, Pt or Au with oxygen or a halogen, the gap in r²SCAN was typically 30 to 50% narrower than HSE06's, which may itself be too wide."], "values": {"r²SCAN_gap_without_the_coupling_eV": 1.58, "r²SCAN_gap_with_the_coupling_eV": 1.58, "valence_top_at": "near k = (0.35, 0.35, 0)", "conduction_bottom_at": "zone-boundary point k = (0, 0.5, 1)", "valence_spin_splitting_meV": 0, "valence_spin_splitting_coefficient_α_eV_Å": 0, "conduction_spin_splitting_meV": 0, "conduction_spin_splitting_coefficient_α_eV_Å": 0}, "structure": {"cell": {"a": 4.651, "c": 14.433}, "sites": [["Rh", "6b", 0, 0, 0], ["B", "6a", 0, 0, 0.25], ["O", "18e", 0.295, 0, 0.25]], "relaxed_in": "r²SCAN", "starting_structure": "a calculated one from the Materials Cloud three-dimensional crystals database, as copied in the data set Massive Atomic Diversity"}, "ground_state": {"method": "r²SCAN", "program": "dft", "energy_above_hull_meV_per_atom": 0, "magnetic_order": "none"}, "notes_on_the_results": {"notes": ["Without the coupling, neither edge is a threefold level that lies clear of the other bands, so no split-off energy is given."]}, "run_times": {"this_property": ["r²SCAN+SOC single point with band energies (10 atoms, 100 k-points, with a search for the band edges): 20 s on 16 vCPUs (AMD EPYC)."]}}